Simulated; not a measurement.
{"material": "amorphous Si₂₀Te₅₀S₃₀", "nominal_atomic_percent": {"S": 30.0, "Si": 20.0, "Te": 50.0}, "how_its_cells_were_made": "A learned potential (a NEP) cooled 6 melts of about 100 atoms (starting temperature 1200 K) at 0.7 K/ps, under 0.3 GPa, and another, PET-MAD, annealed them. VASP, in r²SCAN+rVV10 without spin, then relaxed each glass's atoms and volume at 0 K. The melts were cooled under a load, which was chosen to bring six trial glasses near their measured densities. So fast a quench leaves more disorder than a real glass has, and the composition may really crystallise or unmix.", "cell": "Number 2 of 6. One cell's values scatter about the glass's.", "atoms_in_the_cell": {"S": 30, "Si": 20, "Te": 50}, "structure": {"method": "A learned potential's quench, last relaxed in r²SCAN+rVV10 by our DFT code.", "cubic_cell_side_angstrom": 14.775, "positions_angstrom": {"S": [[11.48, 12.85, 9.97], [14.71, 2.64, 2.4], [14.39, 2.23, 13.74], [5.94, 13.76, 10.58], [8.36, 12.39, 8.31], [7.0, 7.27, 3.97], [9.59, 0.81, 7.88], [13.57, 5.44, 3.53], [12.7, 2.45, 8.37], [7.83, 2.06, 10.95], [14.4, 13.96, 8.59], [2.04, 4.43, 12.12], [5.26, 10.91, 9.27], [3.02, 3.84, 8.71], [6.29, 2.18, 8.11], [0.93, 1.81, 10.55], [2.49, 12.81, 10.39], [7.61, 3.71, 4.2], [9.46, 6.37, 5.87], [0.69, 5.53, 0.55], [9.7, 5.46, 2.45], [0.21, 3.15, 5.94], [2.29, 4.83, 3.78], [12.12, 4.43, 0.57], [11.26, 3.16, 5.57], [5.98, 4.85, 10.41], [4.35, 1.83, 11.24], [9.41, 3.99, 8.49], [10.92, 2.04, 13.11], [8.85, 9.86, 5.87]], "Si": [[2.45, 4.9, 1.62], [13.95, 4.48, 1.64], [4.4, 12.88, 9.39], [13.04, 3.71, 6.66], [2.67, 3.03, 10.65], [8.43, 5.7, 4.13], [7.99, 7.93, 5.77], [10.72, 2.59, 7.57], [12.57, 3.32, 13.58], [6.98, 12.01, 9.91], [8.3, 2.21, 8.85], [12.97, 12.36, 8.5], [0.32, 4.01, 4.01], [1.18, 12.46, 8.72], [5.96, 2.72, 10.16], [0.25, 3.27, 11.97], [4.4, 5.44, 9.08], [9.62, 1.54, 14.76], [9.89, 11.46, 9.5], [8.82, 3.5, 2.42]], "Te": [[1.12, 12.05, 0.26], [9.78, 7.1, 10.78], [4.2, 14.13, 7.27], [6.12, 14.6, 14.28], [7.65, 3.12, 0.22], [13.18, 9.55, 1.38], [12.79, 7.76, 13.98], [5.36, 8.01, 12.03], [2.1, 9.44, 14.43], [6.3, 8.06, 7.59], [12.69, 6.13, 7.19], [5.42, 11.97, 13.84], [9.48, 9.98, 2.9], [12.15, 11.95, 13.58], [2.62, 0.56, 0.59], [5.13, 5.74, 13.57], [11.49, 13.28, 1.11], [13.01, 4.68, 11.51], [11.72, 8.4, 3.36], [14.51, 10.45, 9.17], [0.34, 8.59, 12.61], [4.27, 11.64, 3.22], [9.39, 5.92, 13.17], [3.41, 7.58, 10.05], [2.35, 0.05, 3.39], [4.25, 6.67, 1.29], [2.41, 12.08, 6.55], [9.48, 9.91, 0.15], [3.72, 9.01, 4.04], [6.53, 10.93, 5.11], [10.91, 9.41, 8.45], [14.57, 13.04, 12.87], [12.79, 14.25, 4.92], [0.1, 9.64, 5.96], [8.52, 10.96, 11.55], [1.04, 9.05, 3.34], [6.44, 14.59, 3.0], [6.34, 10.91, 1.42], [8.85, 14.12, 13.81], [11.9, 8.91, 11.19], [0.11, 6.49, 8.78], [13.86, 12.96, 2.74], [4.49, 1.45, 4.23], [8.02, 13.31, 4.77], [5.13, 5.74, 6.71], [7.74, 7.76, 14.47], [1.74, 7.54, 6.81], [3.85, 2.98, 0.73], [10.46, 1.59, 2.37], [11.86, 12.0, 6.25]]}}, "density": {"method": "The volume that VASP's r²SCAN+rVV10 gave after the learned potential's quench.", "known_error": "It was about 4% under the measured density in 32 chalcogenide glasses and films.", "g_per_cm3": 4.07}, "thermal_conductivity": {"method": "Calculated by the harmonic theory of Allen and Feldman, in r²SCAN+rVV10 without spin, by our plane-wave PAW DFT code. That relaxed the cell's atoms again at its volume, to 0.003 eV/Å, and found its force constants by perturbation theory, at 300 eV and Γ. They were interpolated to 4×4×4 wavevectors, with the long-ranged forces of the Born charges. A mode's diffusivity sums its couplings to the others by the heat flux, and we gave that sum's delta function a Gaussian's standard deviation of 0.46 meV, which is four spacings of the lower half of the modes. The modes have Bose–Einstein statistics, and the structure is frozen at every temperature. Anharmonicity, the long free paths of sound waves, any electrons' heat and a film's interfaces are left out.", "known_error": "It usually reads low, and it failed its check on changes. For about 35 chalcogenide glasses and films at room temperature, it gave a median of about 0.75 of the measured value, and 0.6 to 1.15 for eight in ten. Most bulk selenides read about 0.7, as did Ge₂Sb₂Te₅, the best-measured film, while one laboratory's films and two Te-rich glasses mostly read high. It followed the changes among bulk Ge–Ga–Se glasses, but among like tellurides it did worse than assuming none. Other temperatures are unchecked, and many such glasses soften or crystallise below 600 K.", "at_300_k_w_per_m_k": 0.136, "along_x_y_and_z_at_300_k_w_per_m_k": [0.19, 0.088, 0.13], "by_temperature_w_per_m_k": {"100 K": 0.115, "150 K": 0.124, "200 K": 0.13, "250 K": 0.133, "300 K": 0.136, "400 K": 0.139, "500 K": 0.14, "600 K": 0.141}}, "dielectric_response": {"method": "Perturbation theory in r²SCAN+rVV10 by our DFT code, on one shifted k-point, with the ions' part from the harmonic modes at Γ. One soft mode can dominate that part in a cell.", "known_error": "These weren't checked against measurements, and defect levels in a quenched cell's gap can inflate them. In 99 chalcogenide cells the electronic constant was a median 6% above that of a method in VASP, and the static one 9%. In this cell, the program warned that the k-points may be too few for this response.", "electronic_dielectric_constant": 8.21, "static_dielectric_constant": 14.3, "mean_born_charges_e": {"S": -1.52, "Si": 2.48, "Te": -0.08}}, "run_times": ["r²SCAN+rVV10 relaxation, perturbation theory with a field and Allen–Feldman sums in our DFT code (100 atoms): 957 s on 16 vCPUs (AMD EPYC)."]}